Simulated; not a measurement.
{"formula": "K2BaBr6", "space_group": "P-1", "property": "electric field gradients and quadrupole couplings", "method": {"name": "r²SCAN+rVV10", "program": "dft", "known_error": "In our tests on 74 crystals, 83 quadrupole couplings of various elements lay typically 10% from the measured ones, and within 25% four times in five, though small ones can be far off."}, "notes": ["The gradients are for atoms at rest. Vzz is the tensor's principal value of largest size. A coupling is the size of eQVzz/h, for the isotope's tabulated quadrupole moment Q (Stone, IAEA, INDC(NDS)-0833, 2021). A site's number counts its element's sites in the structure's order.", "The remaining notes are on the crystal's structure and ground state.", "The gap of a halide in r²SCAN+rVV10 is typically 25 to 35% too narrow, by our tests."], "structure": {"cell": {"a": 4.681, "b": 7.977, "c": 8.991, "alpha": 69, "beta": 82.82, "gamma": 76.11}, "sites": [["K", "2i", 0.23, 0.6152, 0.7102], ["Ba", "1a", 0, 0, 0], ["Br", "2i", 0.1631, 0.6634, 0.3223], ["Br", "2i", 0.3036, 0.1009, 0.5511], ["Br", "2i", 0.3601, 0.2557, 0.0701]], "relaxed_in": "r²SCAN+rVV10", "starting_structure": "a calculated one from the Alexandria database"}, "values": {"sites": {"K": {"Vzz_1e21_V_per_m2": 0.54, "asymmetry": 0.66, "isotope": "39K", "quadrupole_coupling_size_MHz": 0.794, "highest_NQR_line_MHz": 0.425}, "Ba": {"Vzz_1e21_V_per_m2": 8.79, "asymmetry": 0.59, "isotope": "137Ba", "quadrupole_coupling_size_MHz": 50.2, "highest_NQR_line_MHz": 26.5}, "Br1": {"Vzz_1e21_V_per_m2": 17.5, "asymmetry": 0.28, "Vzz_axis": "towards a neighbouring Br", "isotope": "79Br", "quadrupole_coupling_size_MHz": 131, "highest_NQR_line_MHz": 66.3}, "Br2": {"Vzz_1e21_V_per_m2": 86.7, "asymmetry": 0.09, "Vzz_axis": "towards a neighbouring Br", "isotope": "79Br", "quadrupole_coupling_size_MHz": 647, "highest_NQR_line_MHz": 324}, "Br3": {"Vzz_1e21_V_per_m2": -5.9, "asymmetry": 0.27, "Vzz_axis": "towards a neighbouring K", "isotope": "79Br", "quadrupole_coupling_size_MHz": 44.0, "highest_NQR_line_MHz": 22.3}}}, "ground_state": {"method": "r²SCAN+rVV10", "program": "dft", "energy_above_hull_meV_per_atom": 41, "magnetic_order": "none"}, "notes_on_the_results": {"notes": ["By Löwdin's projections, Br1's p orbital along the axis of Vzz holds 1.74 electrons, and the two across it 1.90 each on average; Br2's p orbital along the axis of Vzz holds 1.21 electrons, and the two across it 1.96 each on average; Br3's p orbital along the axis of Vzz holds 1.90 electrons, and the two across it 1.84 each on average. These counts move charge from anions to cations, so they compare only between sites with like neighbours, and to about 0.03 electron. In our tests such counts followed large changes of a gradient, but not always those of about 10%."]}, "run_times": {"this_property": ["r²SCAN+rVV10 single point with electric field gradients (9 atoms, 140 k-points): 10 s on 16 vCPUs (Intel Xeon).", "r²SCAN+rVV10 single point (9 atoms, 140 k-points): 14 s on 16 vCPUs (Intel Xeon).", "Together these used 6.4 vCPU-minutes."]}}